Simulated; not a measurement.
{"series": "N2H4* + F* → NH2NH* + HF* on Ru(0001)", "what_changes": "the layer that covers the face", "about": "These values are gathered from the members' own records, and the series may have further members that aren't given here. A pair of members is compared in the methods that have both. The methods disagree on it if two put it in opposite orders, each by more than any stated margin, and it's otherwise too close to tell if one is within that margin. Signs are counted likewise. A percentage is null where the mean size is within the margin. Agreement between methods doesn't show that they're right.", "quantities": [{"quantity": "the top above the reactants, in eV", "methods_and_checks": ["Plane-wave PAW DFT. rev-vdW-DF2 made the structures and vibrations, from starts that learned potentials proposed, and r²SCAN+rVV10, optB88-vdW and RPBE are single points on those structures. optB88-vdW is close kin to rev-vdW-DF2, so their agreement shows little. RPBE has no dispersion, so it binds large fragments too weakly, to the slab and to each other. A star marks what is adsorbed. Energies are electronic, with no zero-point energy unless they say so. PET-MAD ran with D3 dispersion. A covered cell keeps its whole layer, and no barrier to getting through that is counted. Against 15 barriers of small molecules on Ru, Rh, Ir and NiAl, derived from measurements (three are those of functionals that match molecular beams, one of them RPBE), the mean absolute error was 0.41 eV (46% of the mean size) in rev-vdW-DF2, 0.50 (55%) in r²SCAN+rVV10, 0.35 (39%) in optB88-vdW and 0.16 (18%) in RPBE. On average rev-vdW-DF2 put the 7 from the gas 0.56 eV (77%) too low, the 5 splittings on the surface 0.29 eV (31%) too low and the 3 recombinations 0.28 eV (22%) too high. In rev-vdW-DF2, 29 differences between them of over 0.2 eV (0.87 on average) were 58% off, and 86% had the right sign. So rev-vdW-DF2 missed our pass mark (0.2 eV and 25%, with differences under 50% off and 85% right in sign). RPBE met it. Trends between faces are barely tested. No measured case had a halogen, a precursor or a large ligand, or was on Mo or a silicide. That check is of clean faces. Among spectators only two values were checked, water's binding among O on Ru and CO's barrier to burning among O on Rh (with 0.44 of a layer, against the measured 0.5), and the mean absolute error was 0.18 eV (20% of the mean size) in rev-vdW-DF2, 0.33 (37%) in r²SCAN+rVV10, 0.18 (21%) in optB88-vdW and 0.27 (30%) in RPBE. These are too few for a pass."], "members": [{"member": "none", "rev-vdW-DF2": 0.41, "r²SCAN+rVV10": 0.55, "optB88-vdW": 0.41, "RPBE": 0.19}, {"member": "F*, 12 in the cell, or 11.8 a nm²", "note": "Its own record lists doubts.", "rev-vdW-DF2": 1.07, "r²SCAN+rVV10": 0.96, "optB88-vdW": 1.08, "RPBE": 1.22}], "agreement": {"margin": 0.05, "all methods but RPBE": {"on_each_member's_sign": {"agree": 2, "disagree": 0}, "on_each_pair's_order": {"agree": 1, "disagree": 0}}, "all methods": {"on_each_member's_sign": {"agree": 2, "disagree": 0}, "on_each_pair's_order": {"agree": 1, "disagree": 0}}, "r²SCAN+rVV10 against rev-vdW-DF2": {"on_each_member's_sign": {"agree": 2, "disagree": 0}, "on_each_pair's_order": {"agree": 1, "disagree": 0}, "mean_difference": 0.015, "mean_absolute_difference_as_percent_of_the_mean_size": 16.9, "mean_absolute_difference_in_changes_between_members_as_percent_of_their_mean_size": 37.9}, "optB88-vdW against rev-vdW-DF2": {"on_each_member's_sign": {"agree": 2, "disagree": 0}, "on_each_pair's_order": {"agree": 1, "disagree": 0}, "mean_difference": 0.005, "mean_absolute_difference_as_percent_of_the_mean_size": 0.7, "mean_absolute_difference_in_changes_between_members_as_percent_of_their_mean_size": 1.5}, "RPBE against rev-vdW-DF2": {"on_each_member's_sign": {"agree": 2, "disagree": 0}, "on_each_pair's_order": {"agree": 1, "disagree": 0}, "mean_difference": -0.035, "mean_absolute_difference_as_percent_of_the_mean_size": 25.0, "mean_absolute_difference_in_changes_between_members_as_percent_of_their_mean_size": 56.1}}}]}